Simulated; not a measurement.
{"formula": "Mg4MnSe5", "space_group": "Cm", "property": "piezoelectric response", "method": {"name": "r²SCAN+rVV10, from the Berry phases and stresses of strained cells, the Born charges and the vibrations at Γ, at 0 K, with those charges from Berry phases, and with the electronic permittivity in HSE06, in its magnetic order and averaged over that order's domains", "program": "dft", "known_error": "In our tests of r²SCAN on three crystals like wurtzite, d₃₃ was 2 to 20% from the measured one, and a soft crystal's coefficients, or those whose electrons' and atoms' parts largely cancel, can be much further off; none of those tests was on a magnet."}, "notes": ["The coefficients are the independent ones of one structural domain, in Voigt's notation, with x along a and y in the plane of a and b. e is for a held strain, and d for a free crystal. Both change sign in the inverted crystal.", "The remaining notes are on the crystal's structure and ground state.", "Without a U, the gap in r²SCAN+rVV10 of a compound with moments on an open d shell can be several times too narrow.", "r²SCAN+rVV10 can choose the wrong magnetic order, or give one to a crystal that really has none."], "caution": "Some of these results are doubtful; see the notes after them.", "values": {"largest_longitudinal_e_C_per_m2": 0.26, "largest_longitudinal_d_pC_per_N": 5.3, "largest_shear_d_pC_per_N": 9.3, "size_of_hydrostatic_d_pC_per_N": 0.0, "largest_longitudinal_g_mV_m_per_N": 84.9, "largest_thickness_coupling_k2_percent": 1.3, "largest_shear_thickness_coupling_k2_percent": 3.4, "largest_clamped_film_e31f_C_per_m2": 0.24, "largest_harvesting_figure_GPa": 0.94, "e_C_per_m2": {"e11": 0.23, "e12": -0.09, "e13": -0.14, "e15": 0.09, "e24": -0.21, "e26": -0.1, "e31": 0.09, "e32": -0.19, "e33": 0.11, "e35": -0.14}, "d_pC_per_N": {"d11": 4.8, "d12": -1.8, "d13": -3.0, "d15": 3.6, "d24": -8.4, "d26": -3.9, "d31": 1.9, "d32": -3.9, "d33": 2.1, "d35": -5.9}, "elastic_constants_GPa": {"C11": 83.3, "C12": 33.2, "C13": 39.0, "C22": 79.1, "C23": 42.7, "C33": 73.5, "C44": 21.6, "C55": 17.6, "C66": 12.0, "C15": 2.6, "C25": 5.8, "C35": -8.5, "C46": 5.8}}, "structure": {"cell": {"a": 13.866, "b": 4.176, "c": 10.239, "beta": 119.54}, "sites": [["Mg", "2a", 0, 0, 0], ["Mg", "2a", 0.2008, 0, 0.8012], ["Mg", "2a", 0.399, 0, 0.597], ["Mg", "2a", 0.598, 0, 0.3986], ["Mn", "2a", 0.7988, 0, 0.1988], ["Se", "2a", 0.2016, 0, 0.0529], ["Se", "2a", 0.4003, 0, 0.8486], ["Se", "2a", 0.6, 0, 0.6503], ["Se", "2a", 0.798, 0, 0.446], ["Se", "2a", 0.9969, 0, 0.2483]], "relaxed_in": "r²SCAN+rVV10", "starting_structure": "a guess, made by putting other elements into another crystal's structure, and relaxing or resizing it with learned potentials"}, "ground_state": {"method": "r²SCAN+rVV10", "program": "dft", "energy_above_hull_meV_per_atom": 29, "magnetic_order": "antiferromagnetic"}, "notes_on_the_results": {"notes": ["Those differ slightly, which adds to the error of any difference between the runs, and can by itself fail a check.", "Perturbation theory here doesn't take r²SCAN with spin, so the electronic permittivity, on which k² and g rest in part, is HSE06's. The field's k-mesh was a little too coarse. So HSE06's response is corrected by half of the change that PBEsol+U shows from that mesh to a converged one, since HSE06's electronic permittivity changed by about that share in our tests. Uncorrected, the mean electronic permittivity is 4.39. In our tests HSE06's electronic permittivity was 5% below the measured one in MnO, and 7 to 25% below PBEsol+U's in four oxides.", "The longitudinal e is largest in size along (x, y, z) = (0.99, 0.00, 0.17), at +0.26 C/m². Of that, −0.54 comes from the electrons with the atoms held, and +0.80 from the atoms' shifts.", "A plate's most nearly longitudinal thickness vibration has a coupling k² of up to 1.3%, with the plate's normal along (x, y, z) = (0.99, 0.00, 0.17). Along it, the static permittivity with the cell held is 6.8, and the stiffness against stretching is 84 GPa. A shear thickness vibration's k² is up to 3.4%, with the normal along b. Its motion is along (x, y, z) = (0.43, 0.00, 0.90), with an e of 0.23 C/m² in size and a stiffness at zero field of 24.4 GPa. The static permittivity along that normal is 6.8.", "In a film that its substrate holds in the plane, the transverse coefficient e₃₁,f, which is the charge on its faces for a stretch in the plane, is up to 0.24 C/m² in size, with the film's normal along (x, y, z) = (0.25, 0.81, 0.52). With that normal, e₃₁,f is +0.24 C/m² for any stretch in the plane. Of the +0.24, −0.49 comes from the electrons with the atoms held, and +0.73 from the atoms' shifts. The harvesting figure e₃₁,f²/ε is up to 0.94 GPa, with the normal along (x, y, z) = (0.25, 0.81, 0.53), where the film's relative permittivity is 6.9.", "In size, the largest longitudinal d is 5.3 pC/N, along (x, y, z) = (0.25, 0.81, 0.53). The largest voltage coefficient g of a plate with electrodes on its faces, which is d over the free crystal's permittivity, both along its normal, is 84.9 mV m/N, along (x, y, z) = (0.25, 0.81, 0.53). The largest shear coefficient of any cut is 9.3 pC/N in size, with the field along b, and the shear in a plane that contains the field. The hydrostatic coefficient, which is the polarisation that an equal pressure on all sides gives, is 0.0 pC/N in size.", "For comparison, the crystal was relaxed again and calculated wholly in PBEsol, with a U of 3.9 eV on Mn, without dispersion forces. Its volume there is 1.0% larger. Its gap on the k-mesh is then 2.35 eV. That gives a largest longitudinal e of 0.24 C/m² and d of 5.6 pC/N. That relaxation, and any run in PBEsol with phonons or Berry phases, count in this record's times, but not in its values."]}, "run_times": {"this_property": ["r²SCAN+rVV10 finite-difference Γ-point phonons with their ground state (20 atoms, 36 k-points, spin-polarised): 18 min on 16 vCPUs (Intel Xeon).", "r²SCAN+rVV10 single point with Berry-phase polarisation, 74 runs (20 atoms, spin-polarised): from 15 s (36 k-points) to 94 s (48 k-points) on 16 vCPUs, summing to 61 min.", "HSE06 single point (20 atoms, 12 k-points, spin-polarised): 93 s on 16 vCPUs (Intel Xeon).", "HSE06 DFPT permittivity and Born charges with their ground state (20 atoms, 12 k-points, spin-polarised): 55 min on 32 vCPUs (Intel Xeon).", "PBEsol+U single point (20 atoms, 24 k-points, spin-polarised): 41 s on 4 vCPUs (Intel Xeon).", "PBEsol+U single point, 2 runs (20 atoms, 80 k-points, spin-polarised): 23 to 44 s each on 16 vCPUs.", "PBEsol+U single point with band energies, 4 runs (20 atoms, 80 k-points, spin-polarised): from 38 s (bands at 7 k-points) to 1.8 min (bands at 106 k-points) on 16 vCPUs (Intel Xeon), summing to 4.9 min.", "PBEsol+U DFPT permittivity and Born charges with their ground state (20 atoms, 12 k-points, spin-polarised): 4.3 min on 16 vCPUs (Intel Xeon).", "PBEsol+U DFPT permittivity and Born charges with their ground state (20 atoms, 36 k-points, further k-points of its own for the field's response, spin-polarised): 3.5 min on 16 vCPUs (Intel Xeon).", "PBEsol+U relaxation (20 atoms, 24 k-points, spin-polarised, 4 steps): 33 s on 16 vCPUs (Intel Xeon).", "PBEsol+U DFPT Γ-point phonons, permittivity and Born charges with their ground state (20 atoms, 36 k-points, further k-points of its own for the field's response, spin-polarised): 6.6 min on 16 vCPUs (Intel Xeon).", "PBEsol+U single point with Berry-phase polarisation, 13 runs (20 atoms, 36 k-points, spin-polarised): 14 to 46 s each on 16 vCPUs, summing to 5.9 min.", "Together these used 58 vCPU-hours."]}}